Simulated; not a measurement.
{"formula": "Hf9In2Ga", "space_group": "P4/mmm", "property": "plasma frequency and Fermi velocity", "method": {"name": "r²SCAN", "program": "The DFT code and BoltzTraP2 26.3.1", "known_error": "In our tests on 28 metals, its plasma frequencies missed the measured ones by 13% in the median and were mostly too high, most of all in the magnets Fe and FeSn, at 1.7 and 2.6 times the measured."}, "notes": ["BoltzTraP2 interpolated the bands from 528 irreducible k-points. The sums over the Fermi surface are at 300 K, without spin–orbit coupling. The plasma frequency is Drude's, unscreened. All electrons are taken to have one mean free path λ, which isn't calculated. Correlations that make electrons heavier are left out."], "values": {"plasma_frequency_eV": 3.17, "rms_fermi_velocity_1e5_m_per_s": 3.31, "resistivity_times_mean_free_path_1e-16_ohm_m2": 17.1, "lowest_plasma_frequency_eV": 3.11, "highest_plasma_frequency_eV": 3.2, "resistivity_times_mean_free_path_along_best_axis_1e-16_ohm_m2": 16.7, "resistivity_times_mean_free_path_along_worst_axis_1e-16_ohm_m2": 17.8}, "structure": {"cell": {"a": 4.377, "c": 13.117}, "sites": [["Hf", "1a", 0, 0, 0], ["Hf", "2e", 0, 0.5, 0.5], ["Hf", "2g", 0, 0, 0.33], ["Hf", "4i", 0, 0.5, 0.1602], ["In", "2h", 0.5, 0.5, 0.3305], ["Ga", "1c", 0.5, 0.5, 0]], "relaxed_in": "r²SCAN", "starting_structure": "a calculated one from the Alexandria database"}, "ground_state": {"method": "r²SCAN", "program": "dft", "energy_above_hull_meV_per_atom": 35, "magnetic_order": "none"}, "notes_on_the_results": {"notes": ["The plasma frequency is 3.20 eV in the ab plane and 3.11 along c, with a root mean square of 3.17. On their own k-mesh, these sums have 0.73 states per eV and atom at the Fermi level.", "The resistivity times λ is 16.7 × 10⁻¹⁶ Ω m² in the ab plane and 17.8 along c, with a harmonic mean of 17.1."]}, "run_times": {"this_property": ["r²SCAN single point with band energies (12 atoms, 243 k-points, bands at 44 k-points): 35 s on 4 vCPUs (Intel Xeon).", "r²SCAN single point with band energies, 6 runs (12 atoms, 243 k-points): from 17 s (bands at 98 k-points) to 1.7 min (bands at 320 k-points) on 16 vCPUs, summing to 3.8 min.", "BoltzTraP2, band interpolation and Boltzmann transport, 4 runs (12 atoms, 9 bands): from 3 s (44 irreducible k-points) to 6 s (528 irreducible k-points) on 4 vCPUs (AMD EPYC), summing to 16 s.", "Together these used 65 vCPU-minutes."]}}